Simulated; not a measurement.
{"formula": "MgCuAs", "space_group": "P4/nmm", "property": "Seebeck coefficient against doping and temperature", "of": {"carriers": "holes"}, "method": {"name": "Boltzmann equation at a constant relaxation time, on r²SCAN's bands with spin–orbit coupling", "program": "The DFT code and BoltzTraP2 26.3.1", "known_error": "In our tests on six undoped semimetals at 300 K, it had the wrong sign in four, and missed the measured coefficients by 9 to 177 μV/K. In later tests with the DFT code on ScAs and WSi₂, whose bands overlap by over 1 eV, it had the right signs, and missed their small coefficients by up to 7 μV/K. In our tests on 18 doped crystals with gaps under 1 eV in r²SCAN, it missed 76 measured coefficients by 24 μV/K in the median, and nine in ten by under 100."}, "notes": ["The undoped values hang on the gap, and the coefficient above all on the assumption that electrons and holes have the same relaxation time.", "Each mass is that of one parabolic band with as many holes and the same conductivity or Seebeck coefficient. Those are of the holes alone, and count the undoped crystal's own among them.", "The values without an axis are for grains of all orientations side by side.", "While one sign of carrier conducts, the coefficient depends on how the relaxation time changes with energy, and not on its length. The second set of values has scattering in proportion to the density of states, which in doped crystals missed measurements by more, nearly always falling short, and sometimes had the wrong sign.", "The highest power factor is sought among the dopings of 10¹⁷ to 10²¹ per cm³ that give the coefficient the carriers' own sign, and leave the Fermi level within 0.5 eV of the gap.", "Doping only moves the Fermi level in the static crystal's bands, which is crude at 10²¹ per cm³. Phonon drag and polarons are left out, and whether the crystal can be so doped or so heated isn't calculated.", "The remaining notes are on the crystal's structure and ground state.", "A real form can lie above another if it is made at high pressure or temperature. DFT can also misrank two forms, as r²SCAN puts rutile above anatase, and hcp Co above bcc."], "caution": "Some of these results are doubtful; see the notes after them.", "values": {"net_doping_per_cm3": [1e+18, 1e+19, 1e+20, 1e+21], "seebeck_coefficient_microvolt_per_K": {"300 K": [142, 231, 105, 23], "600 K": [76, 119, 161, 48], "900 K": [52, 69, 152, 74]}, "seebeck_coefficient_with_scattering_by_density_of_states_microvolt_per_K": {"300 K": [86, 47, 61, -2], "600 K": [62, 74, 89, 2], "900 K": [49, 56, 88, 12]}, "seebeck_coefficient_by_axis_microvolt_per_K": {"a": {"300 K": [183, 235, 105, 24], "600 K": [107, 145, 164, 49], "900 K": [78, 94, 162, 75]}, "c": {"300 K": [11, 217, 104, 18], "600 K": [-18, 33, 152, 44], "900 K": [-27, -9, 112, 71]}}, "conductivity_over_relaxation_time_1e18_per_ohm_m_s": {"300 K": [0.51, 1.3, 11, 74], "600 K": [3.2, 3.5, 11, 72], "900 K": [7.7, 7.9, 12, 68]}, "conductivity_over_relaxation_time_by_axis_1e18_per_ohm_m_s": {"a": {"300 K": [0.59, 1.6, 13, 92], "600 K": [3.6, 4.0, 13, 89], "900 K": [8.7, 9.0, 14, 84]}, "c": {"300 K": [0.36, 0.72, 6.2, 39], "600 K": [2.4, 2.4, 6.0, 38], "900 K": [5.7, 5.7, 7.3, 36]}}, "undoped_seebeck_coefficient_microvolt_per_K": {"300 K": 96, "600 K": 70, "900 K": 50}, "undoped_seebeck_coefficient_with_scattering_by_density_of_states_microvolt_per_K": {"300 K": 92, "600 K": 61, "900 K": 48}, "undoped_seebeck_coefficient_by_axis_microvolt_per_K": {"a": {"300 K": 145, "600 K": 102, "900 K": 76}, "c": {"300 K": -48, "600 K": -24, "900 K": -29}}, "undoped_conductivity_over_relaxation_time_1e18_per_ohm_m_s": {"300 K": 0.48, "600 K": 3.2, "900 K": 7.7}, "undoped_conductivity_over_relaxation_time_by_axis_1e18_per_ohm_m_s": {"a": {"300 K": 0.53, "600 K": 3.6, "900 K": 8.7}, "c": {"300 K": 0.37, "600 K": 2.4, "900 K": 5.7}}, "undoped_carriers_of_each_sign_per_cm3": {"300 K": 2.5e+18, "600 K": 1.9e+19, "900 K": 4.9e+19}, "fermi_level_below_the_valence_band_top_eV": {"300 K": [0.0, 0.04, 0.14, 0.43], "600 K": [0.0, 0.02, 0.11, 0.42], "900 K": [0.0, 0.01, 0.09, 0.4]}, "conductivity_mass_in_electron_masses": {"300 K": [0.22, 0.24, 0.26, 0.38], "600 K": [0.26, 0.27, 0.28, 0.39], "900 K": [0.29, 0.29, 0.3, 0.42]}, "seebeck_mass_in_electron_masses": {"300 K": [0.62, 0.71, 0.82, 0.76], "600 K": [0.79, 0.79, 0.81, 0.81], "900 K": [0.81, 0.81, 0.81, 0.86]}, "highest_power_factor_over_relaxation_time_1e10_W_per_m_K2_s": {"300 K": 12, "600 K": 30, "900 K": 46}, "doping_at_that_power_factor_per_cm3": {"300 K": 7e+19, "600 K": 2e+20, "900 K": 4e+20}, "seebeck_coefficient_at_that_power_factor_microvolt_per_K": {"300 K": 128, "600 K": 130, "900 K": 123}, "gap_of_these_bands_eV": 0.06}, "structure": {"origin_choice": 2, "cell": {"a": 3.961, "c": 6.266}, "sites": [["Mg", "2c", 0.25, 0.25, 0.3209], ["Cu", "2a", 0.75, 0.25, 0], ["As", "2c", 0.25, 0.25, 0.7466]], "relaxed_in": "r²SCAN", "starting_structure": "a calculated one from the Materials Project"}, "ground_state": {"method": "r²SCAN", "program": "dft", "energy_above_hull_meV_per_atom": 22, "magnetic_order": "none"}, "notes_on_the_results": {"notes": ["The undoped crystal's own electrons and holes change the coefficient by 10 μV/K or more up to 10¹⁹ per cm³ at 300 K, up to 10²⁰ at 600 K and up to 10²⁰ at 900 K, and the second set's often at heavier doping and lower temperature too. Those values hang on the gap, and on giving electrons and holes the same relaxation time. r²SCAN usually makes a gap too narrow. HSE06 gives these bands a gap of 0.16 eV.", "The bands have a gap of 0.06 eV, against a gap of 0.12 eV without spin–orbit coupling. A narrow gap or an overlap can change much with the method, and these results with it.", "Within 0.3 eV of their top, the valence bands have maxima at Γ (one valley) and at Γ (one valley, 0.12 eV lower).", "The sums count the calculated bands' states within 1.2 eV of the band edges, with BoltzTraP2's limit on the Fermi function's argument (fd._FD_XMAX) set to 60. For the second set, our script finds the mean squared velocity at each energy in bins of 0.005 meV, on up to eight randomly shifted k-meshes.", "BoltzTraP2 interpolated the bands from 357 k-points that symmetry leaves distinct, and misses further points near the edges by about 2 meV. As a check, the sums were repeated with those further points in the interpolation, and on a coarser mesh of the interpolated bands, each time with other random shifts. That changes the given tables of Seebeck coefficients and conductivities by 5% or less, with a coefficient's size taken as at least 86 μV/K and at most 500.", "The remaining notes are on the crystal's structure and ground state.", "Another structure of this formula, in space group Pnma, lies 7 meV per atom below the crystal.", "In r²SCAN, a gap as narrow as this crystal's is often half the real one, or less."]}, "run_times": {"this_property": ["r²SCAN+SOC single point with band energies, 4 runs (6 atoms, 192 k-points): from 10 s (bands at 50 k-points) to 14 s (bands at 129 k-points) on 16 vCPUs (AMD EPYC), summing to 47 s.", "BoltzTraP2, band interpolation and Boltzmann transport, 3 runs (6 atoms, 6 bands): from 35 s to 49 s (both of those: 357 irreducible k-points) on 4 vCPUs (AMD EPYC), summing to 2.0 min.", "BoltzTraP2, band interpolation and search for valleys (6 atoms, 6 bands, 357 irreducible k-points): 13 s on 4 vCPUs (AMD EPYC).", "Together these used 21 vCPU-minutes."]}}